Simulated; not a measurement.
{"formula": "La2ZnPtO6", "space_group": "P2_1/c", "property": "spin–orbit splittings at the band edges", "method": {"name": "r²SCAN with spin–orbit coupling", "program": "dft", "known_error": "In our tests on 11 semiconductors with no atom heavier than tellurium, r²SCAN's split-off energies were typically 5% under the measured ones (in Carrier and Wei, arXiv:cond-mat/0403409), while its gaps are usually too narrow, and its spin splittings have had only one test against measurement (Sakano et al., arXiv:1205.3005)."}, "notes": ["The bands, and so the gap, were made self-consistent with spin–orbit coupling, with no atom moved.", "The crystal has an inversion, which with time reversal keeps every level twofold, so no band's spins are split.", "Coordinates of k are in the reciprocal axes of the conventional cell.", "The remaining notes are on the crystal's structure and ground state.", "The gap of an oxide of Zn, Cd, In or tetravalent Sn in r²SCAN is often half the real one."], "values": {"r²SCAN_gap_without_the_coupling_eV": 2.1, "r²SCAN_gap_with_the_coupling_eV": 2.0, "valence_top_at": "zone-boundary point k = (0.5, 0.5, −0.5)", "conduction_bottom_at": "Γ", "valence_spin_splitting_meV": 0, "valence_spin_splitting_coefficient_α_eV_Å": 0, "conduction_spin_splitting_meV": 0, "conduction_spin_splitting_coefficient_α_eV_Å": 0}, "structure": {"cell": {"a": 5.591, "b": 5.7, "c": 9.703, "beta": 125.19}, "sites": [["La", "4e", 0.2607, 0.0494, 0.7495], ["Zn", "2a", 0, 0, 0], ["Pt", "2d", 0.5, 0, 0.5], ["O", "4e", 0.1648, 0.0213, 0.2525], ["O", "4e", 0.2553, 0.7037, 0.0464], ["O", "4e", 0.3462, 0.2106, 0.0475]], "relaxed_in": "r²SCAN", "starting_structure": "a calculated one from the Open Quantum Materials Database"}, "ground_state": {"method": "r²SCAN", "program": "dft", "energy_above_hull_meV_per_atom": 0, "magnetic_order": "none"}, "notes_on_the_results": {"notes": ["Without the coupling, neither edge is a threefold level that lies clear of the other bands, so no split-off energy is given."]}, "run_times": {"this_property": ["r²SCAN+SOC single point with band energies (20 atoms, 36 k-points, with a search for the band edges over many further k-points): 15 s on 16 vCPUs (AMD EPYC)."]}}